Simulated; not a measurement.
{"formula": "CuMg30CrO32", "space_group": "P4/mmm", "property": "magnetic ground state among collinear orders", "method": {"name": "r²SCAN+U (U = 1 eV on Cr)", "program": "dft", "known_error": "On oxides and halides with a U in our tests, it told rightly whether a magnet has a net moment or is an antiferromagnet in 158 of 184, missed measured ordered moments by 0.3 μB on average, and gave an order to 10 of 11 that really have none. Its competing phases and elements may have used any of our builds. Put on one zero, their energies agreed within 0.13 meV per atom in nine of ten, but about one magnetic run in fifty ended in another state."}, "notes": ["The moments are spins alone, and a site's is that within a sphere whose radius is about 0.4 of its atom's shortest bond.", "r²SCAN binds monovalent Cu in oxides too weakly against divalent Cu and the metal, by about 0.1 eV for each Cu atom in our test against measurement. So it makes Cu₂O unstable against CuO and Cu, though the real one is stable.", "In our tests on oxides, the gap in r²SCAN with a U missed measured ones by 0.5 eV on average, and was about as often too wide as too narrow."], "caution": "Some of these results are doubtful; see the notes after them.", "structure": {"cell": {"a": 8.409, "c": 8.438}, "sites": [["Cu", "1a", 0, 0, 0], ["Mg", "1c", 0.5, 0.5, 0], ["Mg", "1d", 0.5, 0.5, 0.5], ["Mg", "2e", 0, 0.5, 0.5], ["Mg", "2f", 0, 0.5, 0], ["Mg", "4j", 0.2482, 0.2482, 0], ["Mg", "4k", 0.2507, 0.2507, 0.5], ["Mg", "8s", 0.2489, 0, 0.2455], ["Mg", "8t", 0.2497, 0.5, 0.2489], ["Cr", "1b", 0, 0, 0.5], ["O", "2g", 0, 0, 0.2664], ["O", "2h", 0.5, 0.5, 0.2514], ["O", "4i", 0, 0.5, 0.2537], ["O", "4l", 0.2609, 0, 0], ["O", "4m", 0.2437, 0, 0.5], ["O", "4n", 0.2513, 0.5, 0], ["O", "4o", 0.2489, 0.5, 0.5], ["O", "8r", 0.2494, 0.2494, 0.2506]], "relaxed_in": "r²SCAN+U (U = 1 eV on Cr)", "starting_structure": "a calculated one from the Alexandria database"}, "values": {"magnetic_order": "ferromagnetic", "kind_of_order_is_decided_in_this_method": false, "net_moment_μB_per_formula_unit": 3.0, "magnetisation_T": 0.059, "site_moments_μB": {"Cu": -0.03, "Cr": 2.45}}, "ground_state": {"method": "r²SCAN+U", "program": "dft", "energy_above_hull_meV_per_atom": 23}, "notes_on_the_results": {"notes": ["The magnetic order is undecided, since the lowest states are too close to rank with confidence. One of them has opposed spins and no net moment, and the values are for another. The spins lie 8.4 Å or more apart and hardly couple, so they would be paramagnetic at all but the lowest temperatures.", "This is the lowest state found from seven collinear starts. With the full k-points, and relaxed only where that promised a gain, the best other state, in which the share of Cr–Cr pairs that are opposed is none at 8.41 Å and all at 8.44 Å, lies within 0.1 meV per Cr of it."]}}